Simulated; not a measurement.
{"material": "amorphous Dy₀.₉Si₀.₁O₁.₅₅ on SiGe", "family": "amorphous insulators on silicon, germanium and other cubic channels", "design": {"channel": "SiGe", "host": "Dy", "guest": "Si", "share": 0.1, "nitrogen": 0}, "what": "one cell of amorphous Dy₀.₉Si₀.₁O₁.₅₅", "formula": "Dy36O62Si4", "method": "Quenched from the melt with the learned potential PET-MAD, which also gave the vibrations, and relaxed with its cell in r²SCAN (our DFT code). The gap with vibrations is from one snapshot, so its difference from the gap at rest is noisy. A gap is at Γ. It passes over one filled level for every 20 anions, and up to as many empty ones that are spread over fewer than ten atoms. The optical permittivity is from r²SCAN in VASP.", "check_against_measurements": {"summary": "This method failed its check, against internal photoemission from one group on 12 channels and photoemission from seven groups on silicon. Between channels, a change in the insulator's conduction edge over the channel's valence edge was 0.68 eV off (root mean square), where 0.5 was allowed and predicting no change gives 0.70. A change of insulator was 0.69 eV off for electrons, against 0.64, and 0.87 for holes, against 0.92. Without silica, both were about twice as far off as predicting no change. Against internal photoemission, the conduction edges of insulators other than silica lay 0.5 eV too low on silicon, on average, and 0.5 eV too high on germanium. Barriers for holes were 0.7 eV too high on average, and Al₂O₃'s and HfO₂'s on silicon 0.9 to 2.3 eV too high. Nine of the alloy channels weren't compared, SiGe among them. The channel's gap, which the barrier for electrons subtracts, is unchecked, as are the density, the permittivity and the bonds.", "properties": {}}, "known_limit": "Where our DFT code holds a lanthanide's 4f shell in the core, it uses pslibrary's PAW files with an added f projector. That projector was set by agreement with VASP, so a repeat in VASP isn't wholly independent.", "caveats": ["The learned potential treated Dy as Y. DFT has Dy with its 4f shell in the core, so the edges leave out any 4f levels.", "By our own rule, a cell is partly crystallised if its cations' strongest Bragg peak is over half a perfect crystal's. Glassy ones have 0.15 to 0.4 of it, and some lie between.", "The hybrid's gaps of these glasses can miss those of real films by about 2 eV either way. Silica's is 9.9 eV against a measured 8.9 (Afanas'ev and Stesmans, 2000)."], "quench_ps": 13.8, "partly_crystallised": false, "density_g_cm3": 7.596, "optical_permittivity_zz": 3.624, "gap_ev": {"r2scan": 4.01, "hse06": 5.032, "dielectric_dependent_pbe0": 6.003, "dielectric_dependent_pbe0_with_vibrations": 5.819}, "cations": {"Dy": {"anions_around": 6.222, "median_bond_angstrom": 2.292}, "Si": {"anions_around": 4.0, "median_bond_angstrom": 1.629}}, "largest_force_left_ev_angstrom": 0.019, "structure_from_learned_potential": {"lattice_angstrom": [[11.576, 0.0, 0.0], [0.0, 11.576, 0.0], [0.0, 0.0, 11.576]], "sites_fractional": [["Dy", 0.0852, 0.1182, 0.8781], ["O", 0.7999, 0.6795, 0.2463], ["Dy", 0.8194, 0.27, 0.7026], ["Si", 0.8853, 0.3917, 0.106], ["Dy", 0.1148, 0.2931, 0.6373], ["O", 0.0244, 0.6317, 0.2196], ["O", 0.4575, 0.0889, 0.4387], ["Dy", 0.3489, 0.9469, 0.3148], ["O", 0.6627, 0.3422, 0.3834], ["O", 0.2419, 0.2347, 0.5069], ["O", 0.9852, 0.0552, 0.0424], ["Dy", 0.337, 0.1322, 0.0432], ["O", 0.3716, 0.3091, 0.9403], ["O", 0.4898, 0.9922, 0.663], ["O", 0.2604, 0.5235, 0.2661], ["Dy", 0.6692, 0.4036, 0.8975], ["Dy", 0.1127, 0.1294, 0.4], ["Dy", 0.7355, 0.5043, 0.3401], ["Dy", 0.1037, 0.9267, 0.1228], ["Dy", 0.2176, 0.8537, 0.8512], ["O", 0.6994, 0.871, 0.3943], ["Dy", 0.0465, 0.4666, 0.3216], ["O", 0.2735, 0.9061, 0.6792], ["O", 0.9423, 0.1248, 0.3041], ["Dy", 0.9748, 0.5718, 0.5753], ["O", 0.1728, 0.2287, 0.0218], ["O", 0.5613, 0.5161, 0.0133], ["O", 0.7802, 0.4766, 0.0743], ["Si", 0.9805, 0.4246, 0.8244], ["Dy", 0.5426, 0.1953, 0.3122], ["O", 0.9596, 0.2179, 0.5483], ["Dy", 0.4367, 0.8141, 0.6493], ["Dy", 0.6941, 0.7802, 0.8158], ["Dy", 0.3264, 0.0855, 0.6047], ["O", 0.7077, 0.1115, 0.3769], ["Si", 0.3907, 0.339, 0.8024], ["O", 0.1714, 0.1302, 0.7122], ["Dy", 0.6936, 0.6444, 0.0823], ["Dy", 0.8504, 0.9886, 0.7038], ["O", 0.8828, 0.382, 0.2492], ["Dy", 0.8127, 0.9836, 0.2817], ["O", 0.1273, 0.3027, 0.309], ["O", 0.3972, 0.5078, 0.5381], ["Dy", 0.6179, 0.0074, 0.5159], ["O", 0.0561, 0.5362, 0.8621], ["O", 0.856, 0.4011, 0.8738], ["O", 0.6928, 0.4056, 0.703], ["O", 0.9066, 0.1322, 0.8109], ["Dy", 0.2577, 0.562, 0.6518], ["Dy", 0.1047, 0.8704, 0.5862], ["O", 0.6702, 0.6211, 0.4817], ["O", 0.721, 0.9663, 0.8611], ["O", 0.1189, 0.6875, 0.6286], ["O", 0.5776, 0.5832, 0.2427], ["O", 0.0386, 0.8892, 0.7813], ["Dy", 0.5634, 0.7419, 0.3534], ["O", 0.7177, 0.1199, 0.6428], ["O", 0.4877, 0.8377, 0.2177], ["O", 0.4426, 0.8281, 0.4658], ["Dy", 0.0424, 0.2108, 0.1546], ["Dy", 0.2986, 0.3904, 0.406], ["O", 0.4294, 0.2264, 0.7296], ["O", 0.9637, 0.419, 0.6847], ["O", 0.9481, 0.6972, 0.4199], ["O", 0.865, 0.6932, 0.6949], ["O", 0.2658, 0.3989, 0.7606], ["O", 0.3237, 0.6987, 0.78], ["O", 0.8937, 0.4586, 0.447], ["Dy", 0.5527, 0.9354, 0.0739], ["O", 0.1159, 0.7645, 0.9926], ["Dy", 0.1972, 0.6618, 0.1455], ["Dy", 0.8063, 0.1015, 0.9808], ["O", 0.8127, 0.7089, 0.9448], ["Dy", 0.5705, 0.0972, 0.7976], ["O", 0.9266, 0.9211, 0.5455], ["Dy", 0.7978, 0.7727, 0.5261], ["O", 0.1828, 0.0705, 0.2248], ["O", 0.0257, 0.4162, 0.0878], ["O", 0.5574, 0.672, 0.7305], ["Dy", 0.8372, 0.2543, 0.4028], ["O", 0.0658, 0.3139, 0.8416], ["O", 0.4495, 0.0737, 0.1852], ["Dy", 0.4363, 0.4857, 0.164], ["O", 0.6959, 0.8731, 0.6434], ["O", 0.4818, 0.4483, 0.7942], ["O", 0.68, 0.2226, 0.8881], ["O", 0.4228, 0.3347, 0.2688], ["Si", 0.9323, 0.7189, 0.2798], ["O", 0.2108, 0.9834, 0.4654], ["O", 0.2348, 0.8244, 0.218], ["Dy", 0.4523, 0.6197, 0.896], ["O", 0.8672, 0.2581, 0.0694], ["O", 0.9547, 0.8519, 0.2408], ["Dy", 0.1909, 0.405, 0.9615], ["O", 0.1417, 0.4692, 0.5158], ["O", 0.2177, 0.9968, 0.9701], ["O", 0.5699, 0.7599, 0.9694], ["Dy", 0.9752, 0.713, 0.8598], ["O", 0.7182, 0.007, 0.1246], ["O", 0.4661, 0.0372, 0.9412], ["Dy", 0.5742, 0.5163, 0.6168], ["O", 0.3113, 0.5568, 0.0237]]}, "structure_after_r2scan": {"lattice_angstrom": [[11.351, -0.202, 0.125], [-0.202, 11.688, -0.086], [0.125, -0.086, 11.464]], "sites_fractional": [["Dy", 0.0842, 0.1216, 0.8812], ["O", 0.7985, 0.6878, 0.2592], ["Dy", 0.8183, 0.2613, 0.7051], ["Si", 0.8892, 0.3954, 0.1076], ["Dy", 0.1137, 0.292, 0.6387], ["O", 0.0246, 0.6341, 0.2238], ["O", 0.4558, 0.0853, 0.4394], ["Dy", 0.3552, 0.9391, 0.3167], ["O", 0.6607, 0.3388, 0.3841], ["O", 0.2445, 0.235, 0.5066], ["O", 0.9767, 0.0568, 0.0475], ["Dy", 0.3311, 0.1333, 0.0569], ["O", 0.3792, 0.313, 0.9476], ["O", 0.4856, 0.9931, 0.6634], ["O", 0.2597, 0.5229, 0.2633], ["Dy", 0.6684, 0.4072, 0.8868], ["Dy", 0.1171, 0.1273, 0.3958], ["Dy", 0.7357, 0.4983, 0.3273], ["Dy", 0.1015, 0.9285, 0.1193], ["Dy", 0.2172, 0.8595, 0.8461], ["O", 0.6994, 0.8712, 0.3941], ["Dy", 0.0544, 0.4668, 0.3186], ["O", 0.2712, 0.9008, 0.6691], ["O", 0.9428, 0.1223, 0.3081], ["Dy", 0.966, 0.5676, 0.577], ["O", 0.1704, 0.2313, 0.0217], ["O", 0.5699, 0.5198, 0.0083], ["O", 0.7834, 0.4838, 0.1171], ["Si", 0.9814, 0.4325, 0.8284], ["Dy", 0.5407, 0.1923, 0.3113], ["O", 0.9555, 0.2206, 0.5522], ["Dy", 0.4418, 0.8129, 0.6495], ["Dy", 0.6976, 0.7777, 0.816], ["Dy", 0.3237, 0.082, 0.6022], ["O", 0.7053, 0.1098, 0.3727], ["Si", 0.3936, 0.3366, 0.8061], ["O", 0.1685, 0.1315, 0.7116], ["Dy", 0.6963, 0.6478, 0.0854], ["Dy", 0.8479, 0.9861, 0.7016], ["O", 0.8975, 0.3583, 0.2484], ["Dy", 0.8118, 0.982, 0.2768], ["O", 0.1319, 0.3023, 0.311], ["O", 0.394, 0.5081, 0.5452], ["Dy", 0.6159, 0.004, 0.5123], ["O", 0.0768, 0.5379, 0.8496], ["O", 0.8592, 0.4441, 0.8965], ["O", 0.7019, 0.4063, 0.6977], ["O", 0.9061, 0.1277, 0.8102], ["Dy", 0.2494, 0.5599, 0.664], ["Dy", 0.1001, 0.8597, 0.5783], ["O", 0.6708, 0.6173, 0.4763], ["O", 0.7104, 0.9667, 0.8621], ["O", 0.1119, 0.683, 0.6405], ["O", 0.5717, 0.5778, 0.2415], ["O", 0.036, 0.8848, 0.7782], ["Dy", 0.5645, 0.7356, 0.3522], ["O", 0.719, 0.1139, 0.6388], ["O", 0.4947, 0.8321, 0.2174], ["O", 0.4437, 0.8271, 0.4648], ["Dy", 0.0348, 0.2145, 0.1582], ["Dy", 0.2997, 0.3916, 0.4076], ["O", 0.431, 0.2242, 0.7331], ["O", 0.9581, 0.4182, 0.6894], ["O", 0.961, 0.7085, 0.4286], ["O", 0.8567, 0.6947, 0.6934], ["O", 0.267, 0.392, 0.7667], ["O", 0.326, 0.7037, 0.7819], ["O", 0.8924, 0.4655, 0.437], ["Dy", 0.5497, 0.933, 0.0692], ["O", 0.1157, 0.7662, 0.9898], ["Dy", 0.197, 0.6643, 0.1387], ["Dy", 0.8023, 0.1037, 0.9792], ["O", 0.8167, 0.7125, 0.9465], ["Dy", 0.566, 0.096, 0.7991], ["O", 0.9255, 0.9226, 0.5427], ["Dy", 0.7938, 0.7708, 0.5225], ["O", 0.1846, 0.0768, 0.2157], ["O", 0.0322, 0.4279, 0.0898], ["O", 0.5611, 0.6671, 0.7282], ["Dy", 0.8359, 0.2528, 0.4053], ["O", 0.052, 0.3158, 0.8477], ["O", 0.4492, 0.0644, 0.1893], ["Dy", 0.4328, 0.4787, 0.1569], ["O", 0.6865, 0.8694, 0.6424], ["O", 0.4867, 0.4471, 0.7926], ["O", 0.6892, 0.2274, 0.8746], ["O", 0.4194, 0.3276, 0.262], ["Si", 0.9368, 0.7234, 0.2875], ["O", 0.2096, 0.9811, 0.4601], ["O", 0.2364, 0.8286, 0.2083], ["Dy", 0.4545, 0.6196, 0.8939], ["O", 0.8661, 0.268, 0.0541], ["O", 0.9596, 0.8547, 0.2451], ["Dy", 0.192, 0.4049, 0.9621], ["O", 0.1395, 0.468, 0.5186], ["O", 0.2128, 0.0026, 0.9671], ["O", 0.5701, 0.7579, 0.9696], ["Dy", 0.9804, 0.7083, 0.8521], ["O", 0.7142, 0.0087, 0.1235], ["O", 0.4604, 0.0398, 0.9463], ["Dy", 0.577, 0.5135, 0.6135], ["O", 0.3124, 0.5564, 0.0213]]}, "run_times": ["r²SCAN and HSE06 on the channel's crystal in our DFT code (8 atoms): 40 s on 16 vCPUs (AMD EPYC).", "melt, quench and vibrations of the glass with PET-MAD, 6 runs (102 atoms): 1,871 to 2,344 s each on 4 vCPUs (AMD EPYC, Intel Xeon).", "r²SCAN relaxation of the glass in our DFT code, 6 runs (102 atoms): 235 to 372 s each on 16 vCPUs (AMD EPYC, Intel Xeon).", "levels of the glass in our DFT code, once with HSE06 and twice with dielectric-dependent PBE0, 6 runs (102 atoms): 291 to 630 s each on 16 vCPUs (AMD EPYC, Intel Xeon).", "melt and quench of the insulator on the channel with PET-MAD, 10 runs (216 atoms): 834 to 1,366 s each on 16 vCPUs (AMD EPYC).", "r²SCAN relaxation of the stack in our DFT code, 10 runs (216 atoms): 158 to 418 s each on 16 vCPUs (AMD EPYC, Intel Xeon)."]}